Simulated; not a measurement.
{"material": "amorphous Ti₁O₁.₇₁N₀.₁₉ on GaN", "family": "amorphous insulators on GaN and silicon carbide", "design": {"channel": "GaN", "host": "Ti", "guest": null, "share": 0.3, "nitrogen": 0.1}, "what": "one cell of amorphous Ti₁O₁.₇₁N₀.₁₉", "formula": "Ti36N6O63", "method": "Quenched from the melt with the learned potential PET-MAD, which also gave the vibrations, and relaxed with its cell in r²SCAN (our DFT code). The gap with vibrations is from one snapshot, so its difference from the gap at rest is noisy. A gap is at Γ. It passes over one filled level for every 20 anions, and up to as many empty ones that are spread over fewer than ten atoms. Our DFT code is version 0.2.0, and VASP is version 6.6.1, in our patched build r10. PET-MAD gives forces in two ways, as the gradient of its energy and by a quicker direct prediction, which needn't agree with it. This cell was quenched with the gradient, and the glasses in the method's own check against measurements with the direct forces. The optical permittivity is from r²SCAN in VASP.", "check_against_measurements": {"summary": "Barriers for holes were compared with 18 photoemission values from three groups, mostly of simple oxides on GaN. A change of insulator within one group's values was 0.63 eV off, against 1.03 eV for predicting no change, but among the metal oxides alone it was hardly better than predicting no change. Barriers for electrons failed the same check (1.6 eV off, no better than no change), and oxynitrides, the interface's own dipole and the other properties are unchecked.", "properties": {"barrier for holes": {"bar": "missed, with an error in a change of 0.63 eV, where 0.5 was allowed and predicting no change gives 1.03", "least_change_taken_as_resolved": "0.65 eV"}}, "failed": {"barrier for electrons": "an error in a change of 1.63 eV, against a bar of 0.50 and 1.60 for predicting no change"}}, "known_limit": "Against 12 measured cases on GaN and SiC, ten of this method's conduction edges were within about 0.8 eV, as often high as low. MgO's was about 3 eV too low, and that of an oxide of Al and Ti 1.5 eV too high. So a change in the barrier for electrons between insulators was no better than predicting none.", "caveats": ["By our own rule, a cell is partly crystallised if its cations' strongest Bragg peak is over half a perfect crystal's. Glassy ones have 0.15 to 0.4 of it, and some lie between.", "The hybrid's gaps of these glasses can miss those of real films by about 2 eV either way. Silica's is 9.9 eV against a measured 8.9 (Afanas'ev and Stesmans, 2000), and MgO's barriers on GaN are 2.3 eV for holes and 0.1 for electrons, against a measured 1.2 and 2.8 (Supardan and colleagues, 2019)."], "quench_ps": 14.1, "partly_crystallised": false, "density_g_cm3": 3.22, "optical_permittivity_zz": 4.858, "gap_ev": {"r2scan": 2.888, "hse06": 3.938, "dielectric_dependent_pbe0": 4.308, "dielectric_dependent_pbe0_with_vibrations": 4.233}, "cations": {"Ti": {"anions_around": 5.25, "median_bond_angstrom": 1.912}}, "largest_force_left_ev_angstrom": 0.044, "structure_from_learned_potential": {"lattice_angstrom": [[11.405, 0.0, 0.0], [0.0, 11.405, 0.0], [0.0, 0.0, 11.405]], "sites_fractional": [["O", 0.8578, 0.0829, 0.0529], ["O", 0.0437, 0.9529, 0.0454], ["O", 0.4013, 0.7766, 0.6064], ["O", 0.1598, 0.3824, 0.5921], ["O", 0.0216, 0.2927, 0.4117], ["O", 0.7269, 0.9379, 0.8949], ["Ti", 0.7371, 0.4477, 0.1873], ["Ti", 0.9246, 0.6097, 0.4973], ["Ti", 0.9618, 0.7714, 0.0144], ["Ti", 0.2087, 0.0415, 0.5362], ["Ti", 0.2645, 0.1059, 0.8187], ["Ti", 0.563, 0.3909, 0.6835], ["Ti", 0.6462, 0.9214, 0.3893], ["N", 0.7075, 0.7332, 0.7475], ["O", 0.3121, 0.9285, 0.8933], ["O", 0.5212, 0.8985, 0.7679], ["Ti", 0.364, 0.8862, 0.732], ["N", 0.4265, 0.3391, 0.6048], ["O", 0.5126, 0.4237, 0.8349], ["Ti", 0.8627, 0.5062, 0.9153], ["O", 0.2641, 0.5532, 0.2118], ["O", 0.2355, 0.2651, 0.7892], ["Ti", 0.8027, 0.2597, 0.7647], ["Ti", 0.4279, 0.2704, 0.4458], ["O", 0.0093, 0.6826, 0.1484], ["O", 0.791, 0.2002, 0.3689], ["O", 0.4797, 0.5229, 0.0929], ["O", 0.6675, 0.0271, 0.2743], ["O", 0.3868, 0.3878, 0.3468], ["Ti", 0.6222, 0.8241, 0.858], ["Ti", 0.7267, 0.1751, 0.5195], ["Ti", 0.7192, 0.0818, 0.9644], ["O", 0.8667, 0.2111, 0.5994], ["Ti", 0.925, 0.255, 0.2961], ["O", 0.5817, 0.7335, 0.2032], ["O", 0.3124, 0.5538, 0.6515], ["N", 0.8522, 0.6722, 0.9432], ["O", 0.7566, 0.809, 0.3407], ["Ti", 0.693, 0.667, 0.5947], ["O", 0.5701, 0.6592, 0.9305], ["O", 0.2576, 0.7406, 0.4497], ["N", 0.4693, 0.9163, 0.3807], ["O", 0.0879, 0.211, 0.9715], ["Ti", 0.5682, 0.5034, 0.9623], ["O", 0.7695, 0.5935, 0.454], ["O", 0.195, 0.7957, 0.2429], ["O", 0.9792, 0.8348, 0.8478], ["Ti", 0.8912, 0.7455, 0.2556], ["O", 0.0873, 0.6324, 0.5942], ["O", 0.1155, 0.9061, 0.5348], ["Ti", 0.9502, 0.9908, 0.1663], ["O", 0.9945, 0.3303, 0.746], ["O", 0.9957, 0.1335, 0.2264], ["Ti", 0.4238, 0.7704, 0.4451], ["O", 0.3621, 0.0025, 0.154], ["O", 0.9486, 0.459, 0.5611], ["O", 0.1186, 0.025, 0.8375], ["N", 0.2208, 0.7856, 0.7444], ["O", 0.8945, 0.1349, 0.8306], ["O", 0.583, 0.0785, 0.0481], ["Ti", 0.6516, 0.6537, 0.3252], ["O", 0.4625, 0.1694, 0.2816], ["O", 0.6693, 0.2954, 0.1783], ["O", 0.1677, 0.4722, 0.8059], ["O", 0.7204, 0.4761, 0.0239], ["O", 0.4539, 0.6337, 0.3578], ["Ti", 0.6222, 0.1833, 0.2766], ["Ti", 0.4094, 0.5156, 0.2565], ["Ti", 0.1925, 0.6863, 0.1401], ["Ti", 0.873, 0.727, 0.7835], ["O", 0.5922, 0.2405, 0.4383], ["O", 0.8588, 0.8467, 0.1254], ["Ti", 0.0189, 0.2795, 0.5685], ["Ti", 0.1209, 0.8444, 0.386], ["O", 0.2204, 0.9837, 0.3679], ["Ti", 0.1573, 0.8564, 0.8709], ["O", 0.9973, 0.6982, 0.3833], ["Ti", 0.9994, 0.0874, 0.9361], ["O", 0.6673, 0.2649, 0.6537], ["O", 0.1039, 0.148, 0.5822], ["O", 0.6167, 0.529, 0.6259], ["Ti", 0.4936, 0.7219, 0.0708], ["O", 0.3412, 0.7225, 0.0768], ["O", 0.6932, 0.0202, 0.5113], ["Ti", 0.437, 0.012, 0.0164], ["N", 0.3077, 0.0285, 0.6746], ["O", 0.6012, 0.7492, 0.4817], ["O", 0.1333, 0.7418, 0.9845], ["O", 0.6922, 0.2049, 0.8692], ["O", 0.6155, 0.4976, 0.2857], ["O", 0.7802, 0.4115, 0.8085], ["Ti", 0.3693, 0.0308, 0.3127], ["O", 0.3793, 0.1324, 0.9261], ["O", 0.9866, 0.8996, 0.3003], ["O", 0.5195, 0.8631, 0.9987], ["Ti", 0.0558, 0.5038, 0.6817], ["Ti", 0.2869, 0.3956, 0.6843], ["Ti", 0.2457, 0.6913, 0.6118], ["O", 0.8802, 0.3913, 0.2243], ["O", 0.9424, 0.5725, 0.7761], ["O", 0.7892, 0.6163, 0.2275], ["O", 0.3286, 0.1453, 0.455], ["O", 0.9882, 0.4293, 0.9672], ["O", 0.866, 0.7088, 0.6074], ["Ti", 0.0907, 0.3415, 0.872]]}, "structure_after_r2scan": {"lattice_angstrom": [[11.024, -0.134, -0.178], [-0.134, 11.289, -0.098], [-0.178, -0.098, 11.671]], "sites_fractional": [["O", 0.8638, 0.0911, 0.0568], ["O", 0.0485, 0.9579, 0.0539], ["O", 0.3979, 0.7961, 0.6017], ["O", 0.1633, 0.3842, 0.6094], ["O", 0.0315, 0.3008, 0.4173], ["O", 0.741, 0.9359, 0.9007], ["Ti", 0.7353, 0.4448, 0.1785], ["Ti", 0.9243, 0.6054, 0.4971], ["Ti", 0.9572, 0.7753, 0.0143], ["Ti", 0.2169, 0.0414, 0.5391], ["Ti", 0.2694, 0.1166, 0.8255], ["Ti", 0.5715, 0.3917, 0.6864], ["Ti", 0.6466, 0.9194, 0.383], ["N", 0.7044, 0.7405, 0.7405], ["O", 0.3227, 0.927, 0.895], ["O", 0.5292, 0.909, 0.7785], ["Ti", 0.3687, 0.8951, 0.7343], ["N", 0.427, 0.3455, 0.6026], ["O", 0.4823, 0.4249, 0.818], ["Ti", 0.8519, 0.5093, 0.9067], ["O", 0.2635, 0.5503, 0.2027], ["O", 0.2405, 0.2749, 0.7979], ["Ti", 0.8001, 0.2566, 0.7637], ["Ti", 0.427, 0.2746, 0.4482], ["O", 0.0063, 0.683, 0.1442], ["O", 0.7942, 0.2038, 0.3728], ["O", 0.4735, 0.5166, 0.0793], ["O", 0.6694, 0.0257, 0.2722], ["O", 0.3757, 0.384, 0.3438], ["Ti", 0.6279, 0.823, 0.8629], ["Ti", 0.7278, 0.1744, 0.5188], ["Ti", 0.7255, 0.0853, 0.9601], ["O", 0.87, 0.2073, 0.6049], ["Ti", 0.9297, 0.2605, 0.3013], ["O", 0.5719, 0.7238, 0.2033], ["O", 0.3141, 0.5649, 0.659], ["N", 0.8425, 0.6754, 0.9364], ["O", 0.7551, 0.8034, 0.3368], ["Ti", 0.6911, 0.6709, 0.5919], ["O", 0.5692, 0.6508, 0.9241], ["O", 0.2554, 0.7241, 0.4457], ["N", 0.4657, 0.9101, 0.3735], ["O", 0.0939, 0.2219, 0.9778], ["Ti", 0.5558, 0.4951, 0.9526], ["O", 0.7624, 0.5896, 0.4501], ["O", 0.205, 0.7921, 0.2452], ["O", 0.9783, 0.8411, 0.8517], ["Ti", 0.8902, 0.7433, 0.2525], ["O", 0.0837, 0.6325, 0.5956], ["O", 0.1351, 0.8931, 0.5348], ["Ti", 0.951, 0.9921, 0.1694], ["O", 0.9903, 0.3344, 0.7508], ["O", 0.9984, 0.1349, 0.2372], ["Ti", 0.4216, 0.7675, 0.4437], ["O", 0.3623, 0.9921, 0.1506], ["O", 0.9443, 0.4558, 0.5637], ["O", 0.1237, 0.0288, 0.8497], ["N", 0.22, 0.7891, 0.7465], ["O", 0.8935, 0.1372, 0.8402], ["O", 0.591, 0.0753, 0.0446], ["Ti", 0.6451, 0.6466, 0.3261], ["O", 0.4576, 0.1669, 0.2788], ["O", 0.6675, 0.2884, 0.1762], ["O", 0.1687, 0.4823, 0.8157], ["O", 0.7141, 0.4686, 0.0175], ["O", 0.4578, 0.6234, 0.3623], ["Ti", 0.6226, 0.1828, 0.2785], ["Ti", 0.4116, 0.5069, 0.2551], ["Ti", 0.1922, 0.6842, 0.1381], ["Ti", 0.8729, 0.7299, 0.7795], ["O", 0.5933, 0.2474, 0.4358], ["O", 0.854, 0.8476, 0.1246], ["Ti", 0.0245, 0.2823, 0.5698], ["Ti", 0.1273, 0.8375, 0.3828], ["O", 0.2148, 0.9866, 0.3667], ["Ti", 0.1612, 0.8563, 0.8742], ["O", 0.9948, 0.6925, 0.3815], ["Ti", 0.0044, 0.0927, 0.9461], ["O", 0.6627, 0.2542, 0.6508], ["O", 0.1059, 0.1446, 0.5785], ["O", 0.6163, 0.5295, 0.6239], ["Ti", 0.4947, 0.7133, 0.0651], ["O", 0.3382, 0.7214, 0.0677], ["O", 0.6937, 0.0179, 0.5064], ["Ti", 0.4383, 0.0063, 0.0176], ["N", 0.3129, 0.0397, 0.683], ["O", 0.6001, 0.7527, 0.479], ["O", 0.1285, 0.7427, 0.9846], ["O", 0.6843, 0.2034, 0.8626], ["O", 0.6046, 0.489, 0.2731], ["O", 0.7565, 0.4119, 0.7993], ["Ti", 0.3661, 0.026, 0.3061], ["O", 0.3808, 0.1372, 0.9405], ["O", 0.9894, 0.8952, 0.298], ["O", 0.529, 0.8568, 0.9996], ["Ti", 0.058, 0.5054, 0.6869], ["Ti", 0.3046, 0.4058, 0.7005], ["Ti", 0.2445, 0.6992, 0.6118], ["O", 0.8831, 0.392, 0.2231], ["O", 0.9362, 0.5725, 0.7737], ["O", 0.7849, 0.6101, 0.2247], ["O", 0.3408, 0.138, 0.4613], ["O", 0.9801, 0.4364, 0.9649], ["O", 0.8659, 0.7072, 0.6066], ["Ti", 0.0907, 0.351, 0.8772]]}, "run_times": ["r²SCAN and HSE06 on the channel's crystal in our DFT code (4 atoms): 11 s on 16 vCPUs (Intel Xeon).", "melt and quench of the insulator on the channel with PET-MAD, 10 runs (287 atoms): 618 to 3,534 s each on 16 vCPUs (AMD EPYC, Intel Xeon).", "r²SCAN relaxation of the stack in our DFT code, 10 runs (377 atoms): 411 to 953 s each on 16 vCPUs (AMD EPYC, Intel Xeon).", "melt, quench and vibrations of the glass with PET-MAD, on its energy's gradient, 6 runs (105 atoms): 2,239 to 2,509 s each on 4 vCPUs (AMD EPYC).", "r²SCAN relaxation of the glass in our DFT code, 6 runs (105 atoms): 143 to 423 s each on 16 vCPUs (AMD EPYC).", "levels of the glass in our DFT code, once with HSE06 and twice with dielectric-dependent PBE0, 6 runs (105 atoms): 266 to 446 s each on 16 vCPUs (AMD EPYC, Intel Xeon)."]}